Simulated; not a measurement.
{"formula": "Ag3AsS4", "space_group": "Pmn2_1", "property": "point defect", "of": {"defect": "S on As's site"}, "method": {"name": "HSE06 supercell at one k-point, with the atoms held where r²SCAN left them after a search in PBEsol, and corrected for its size", "program": "VASP 6.6.1, with our DFT code for the band gap and the permittivities, and pydefect 0.10.1 for the correction", "known_error": "This sort of defect wasn't checked systematically, but donors' levels deeper than 0.1 eV were 0.3 eV from measured ones on average, and anion vacancies' 0.5 eV."}, "notes": ["Charges from +1 to −1 were calculated, in a supercell of 48 atoms whose images lie 9.6 Å apart. There, at one mean-value k-point, away from Γ, VASP relaxed nine defect structures with PBEsol, and then, with r²SCAN, the best at each charge that the defect held. A relaxation stops, often at its first step in the second functional, once it is predicted to gain under 4 meV more in the first or 8 meV in the second, and that gain is counted. One that runs out of steps may have up to 50 meV left. The size correction (after Kumagai and Oba) uses a static permittivity of 9.7 to 10.3 by axis.", "Only the nearest neighbours are listed, so longer bonds may be left out.", "The remaining notes are on the crystal's structure and ground state.", "r²SCAN puts Cu's and Ag's filled d levels too high, so such a compound's gap is typically 0.6 to 1.1 eV too narrow, and can close."], "caution": "Some of these results are doubtful; see the notes after them.", "values": {"host_band_gap_eV": 1.56, "stable_charges": [1, 0, -1], "transition_levels": [{"charges": "+1/0", "above_valence_band_eV": 0.99, "below_conduction_band_eV": 0.58}, {"charges": "0/-1", "above_valence_band_eV": 1.09, "below_conduction_band_eV": 0.48}]}, "structure": {"cell": {"a": 7.817, "b": 6.987, "c": 6.615}, "sites": [["Ag", "2a", 0, 0.1495, 0], ["Ag", "4b", 0.2327, 0.3096, 0.46], ["As", "2a", 0, 0.8143, 0.4792], ["S", "2a", 0, 0.1029, 0.6101], ["S", "2a", 0, 0.8132, 0.1485], ["S", "4b", 0.2294, 0.6592, 0.5839]], "relaxed_in": "r²SCAN", "starting_structure": "a measured one from the Crystallography Open Database"}, "ground_state": {"method": "r²SCAN", "program": "our DFT code", "energy_above_hull_meV_per_atom": 0, "magnetic_order": "none"}, "notes_on_the_results": {"notes": ["VASP then ran HSE06 on three of the defect's structures and on the perfect cell, with the atoms held. Those are the states that were stable in r²SCAN or might become so, and the hybrid hasn't tested any other charge. The valence-band top is the perfect cell's highest level, moved by r²SCAN's step from its k-point to the true top, and the gap of 1.6 eV is HSE06's by our DFT code.", "As the Fermi level rises through the gap, the defect's charge goes from +1 to 0, then −1. (+1/0) lies 0.99 eV above the valence-band top and 0.58 eV below the conduction-band bottom. (0/−1) lies 1.09 eV above the valence-band top and 0.48 eV below the conduction-band bottom.", "Counting from the valence-band top, the study from r²SCAN's energies, in the same gap, has (+1/0) at 0.73 eV; (0/−1) at 1.02 eV.", "At a charge of +1, it has 4 S at 2.03 to 2.08 Å, where As had 4 S at 2.20 Å. At a charge of 0, with one unpaired electron and 54% of the atoms' spin on one S, it has 3 S at 2.08 to 2.11 Å, where As had 4 S at 2.20 Å. At a charge of −1, it has 3 S at 2.10 to 2.13 Å, where As had 4 S at 2.20 Å, and one S atom has moved 0.9 Å off its site.", "The charge 0 is stable by only 0.05 eV, which is within this method's error, so it may not be stable at all."]}, "run_times": {"this_property": ["Our DFT code, r²SCAN single point (16 atoms, 36 k-points): 10 s on 4 vCPUs (AMD EPYC).", "Our DFT code, HSE06 single point with band energies (16 atoms, 54 k-points, bands at 2 k-points): 3.8 min on 16 vCPUs (AMD EPYC).", "Our DFT code, r²SCAN single point with band energies (16 atoms, 54 k-points, bands at 4 k-points): 17 s on 4 vCPUs (AMD EPYC).", "Our DFT code, r²SCAN DFPT Γ-point phonons, permittivity and Born charges with their ground state (16 atoms, 72 k-points, 294-point k-mesh for the density and further k-points of its own for the field's response): 5.4 min on 16 vCPUs (AMD EPYC).", "pydefect, finite-size charge corrections, 10 runs: 2 to 3 s each on 4 vCPUs (AMD EPYC), summing to 24 s.", "Its runs, timed or not, include those on the perfect crystal, and the semilocal search for the defect's structures."]}}